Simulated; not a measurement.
{"formula": "Cs2CuF8", "space_group": "C2/m", "property": "relaxed structure and formation energy", "method": {"name": "r²SCAN", "program": "dft", "known_error": "On oxides and halides in our tests, it missed measured formation enthalpies by 0.07 eV per atom and volumes by 1% on average. Its competing phases and elements may have used any of our builds. Put on one zero, their energies agreed within 0.13 meV per atom in nine of ten, but about one magnetic run in fifty ended in another state."}, "notes": ["DFT took every step of the relaxation. No distortion of lower symmetry was looked for, except any that an order of spins or orbitals brings, so the crystal may be unstable against one.", "The hull is built from a list of measured and predicted phases of these elements, in the same method. Most of those were relaxed by a learned potential and then loosely by DFT, which in a few left the potential's cell as it was.", "In our tests the cohesive energies of 22 transition metals missed by 0.4 eV per atom on average, and a compound carries its elements' errors in proportion.", "A label such as F1 counts that element's sites, in the structure's order.", "The formation energy is relative to bcc Cs, fcc Cu and F₂ molecules.", "Our list of phases has no other structure of this formula, so none was compared.", "r²SCAN can choose the wrong magnetic order, or give one to a crystal that really has none."], "caution": "Some of these results are doubtful; see the notes after them.", "structure": {"cell": {"a": 11.308, "b": 6.026, "c": 7.267, "beta": 125.46}, "sites": [["Cs", "4i", 0.2361, 0, 0.7177], ["Cu", "2a", 0, 0, 0], ["F", "4i", 0.1966, 0, 0.2645], ["F", "4i", 0.4938, 0, 0.3982], ["F", "8j", 0.0431, 0.2083, 0.8745]], "relaxed_in": "r²SCAN", "before_relaxation": {"source": "a calculated one from the Alexandria database", "space_group": "C2/m", "cell": {"a": 11.35, "b": 6.172, "c": 7.387, "beta": 124.02}, "sites": [["Cs", "4i", 0.2411, 0, 0.7295], ["Cu", "2a", 0, 0, 0], ["F", "4i", 0.1827, 0, 0.2609], ["F", "4i", 0.4915, 0, 0.395], ["F", "8j", 0.0548, 0.2119, 0.8841]]}}, "values": {"formation_energy_eV_per_atom": -1.798, "energy_above_hull_meV_per_atom": 27, "cohesive_energy_eV_per_atom": 2.92, "band_gap_eV": 0.34, "gap_is_direct": true, "least_direct_gap_eV": 0.34, "density_g_per_cm3": 3.96, "volume_Å3_per_atom": 18.33, "magnetic_order": "ferromagnetic", "kind_of_order_is_decided_in_this_method": false, "net_moment_μB_per_formula_unit": 1.0, "dimensions_of_bonding": 3, "is_polar": false, "nearest_neighbours_Å": {"F–F": 1.4, "Cu–F": 1.78, "Cs–F": 3.06}, "neighbours": {"Cs": "9 F at 3.06 to 3.44 Å [1 more F at 3.61 Å]", "Cu": "6 F (4 at 1.78 and 2 at 1.92 Å) [CuF₆ octahedron]", "F1": "1 Cu at 1.92 Å and 3 Cs (1 at 3.06 and 2 at 3.09 Å)", "F2": "1 F at 1.40 Å", "F3": "1 Cu at 1.78 Å and 3 Cs (1 at 3.09, 1 at 3.24 and 1 at 3.44 Å)"}, "shortest_distances_of_other_pairs_Å": {"Cs–Cu": 3.88}, "lowest_mixture_of_other_formulas": [{"formula": "Cs2CuF6", "space_group": "I4/mmm", "share_of_atoms": 0.818, "formation_energy_eV_per_atom": -2.221, "structure_is_from": "the Materials Project"}, {"formula": "F2", "space_group": "C2/c", "share_of_atoms": 0.182, "formation_energy_eV_per_atom": -0.048, "structure_is_from": "the Materials Project"}], "energy_above_that_mixture_meV_per_atom": 27}, "notes_on_the_results": {"notes": ["Another state ties with parallel spins, which are shown by convention.", "The lowest orders that were compared lie within 1 meV per magnetic atom of each other, so in this method the crystal would order only below about 10 K, if at all, unless other pairs of spins couple more strongly.", "The magnetic order is undecided, since the lowest states are too close to rank with confidence.", "The gap depends on the order: in r²SCAN and on the same k-points, another state, with opposed spins and no net moment, has a gap that is 0.09 eV wider.", "The band gap is direct, at the zone-boundary point k = (0.5, 0.5, 0). Both edges of the gap belong to the majority spin. The valence bands are as high at a point near k = (1, 0.47, −0.5), to within 0.01 eV. Here k is in the reciprocal axes of the conventional cell.", "Without a U, the gap in r²SCAN of a compound with moments on an open d shell can be several times too narrow."]}, "run_times": {"relaxation_and_ground_state": ["The learned potential PET-MAD, first guess at the structure, which DFT may not use (11 atoms): 12 s on 4 vCPUs (AMD EPYC).", "r²SCAN single point, 8 runs (11 atoms): from 11 s to 22 s (both of those: 72 k-points, spin-polarised, light settings) on 4 vCPUs, summing to 2.1 min.", "r²SCAN single point, 13 runs (spin-polarised): from 6 s to 31 s (both of those: 22 atoms, 32 k-points, light settings) on 16 vCPUs, summing to 2.4 min.", "r²SCAN relaxation, 9 runs (spin-polarised): from 8 s (11 atoms, 192 k-points, 2 steps) to 38 s (22 atoms, 108 k-points, 2 steps) on 16 vCPUs, summing to 3.1 min.", "r²SCAN single point with band energies, 3 runs (11 atoms, 192 k-points, spin-polarised): from 8 s (bands at 17 k-points) to 12 s (bands at 53 k-points) on 16 vCPUs (AMD EPYC), summing to 32 s.", "Together these used 1.8 vCPU-hours."]}}